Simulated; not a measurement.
{"property": "capture of carriers at a defect's level", "host": "wurtzite ZnO", "formula": "ZnO", "space_group": "P6_3mc", "defect": "Ag on a site of Zn next to a vacancy of O", "symbol": "Ag_Zn–v_O", "level": "(+1/0)", "series": ["Capture at the levels of Ag_Zn–v_O in wurtzite ZnO", "Capture at the (+1/0) level of Ag_Zn in wurtzite ZnO, alone and with a neighbouring defect", "Capture at the (+1/0) level of v_O in wurtzite ZnO, alone and with a neighbouring defect"], "method": "Every value is calculated by DFT, and not measured, in our plane-wave PAW DFT code. Each is under its method's name: the screened hybrid HSE06; DD-r²SCAN, which is r²SCAN with a share of 1/ε∞ = 0.229 of unscreened exact exchange; the middle-range hybrid HISS; or plain r²SCAN, whose gap is too narrow. The cell has 140 sites, on r²SCAN's lattice, with one mean-value k-point and smooth cutoffs centred on 510 eV (HSE06 and HISS) and 540 eV (DD-r²SCAN and r²SCAN). Each charge's start came from a search of many sites, shapes and spins in r²SCAN and HSE06, on an earlier build. HSE06 relaxed those starts. To find two states that a downhill path joins, one charge's structure is then given the other charge and relaxed. Each method relaxed both states at those spins, and followed each along the line through the minima, with closed shells kept unpolarised. Lower electronic states were searched for at both minima's structures, and not at the other points. The points take a looser SCF tolerance than the default, which moved a test's energy by under 0.2 meV. Where the carrier leaves its orbital on the defect, the difference of the two curves is extended as a straight line. Levels have Kumagai and Oba's correction (Phys. Rev. B 89, 195205), and count from that method's own band edges. The ions beyond the cell are added, as a second vibration that a point charge displaces, to the relaxation energies, Huang–Rhys factors, light, barriers and cross-sections. Cross-sections follow Alkauskas, Yan and Van de Walle (Phys. Rev. B 90, 075202), on each method's anharmonic curves. All take HSE06's electron–phonon coupling with the bands within 26 meV of the edge, uncorrected for the cell's charge, and a point charge's Sommerfeld factor at HSE06's harmonic mean mass. That analysis is by our own code. There is no spin–orbit coupling, dispersion term, vibrational entropy or narrowing of the gap by vibrations.", "lab_check": {"result": "This kind missed most of the marks that were set before it was compared with measurements. Only its levels passed. The figures are HSE06's, mostly for Si, Ge and GaN, and no gate oxide or silicon nitride was checked.", "levels": "Passed in HSE06 and DD-r²SCAN, and missed in the other two. 55 of 57 were found, and missed by 0.13 eV on average (10% of the gap), and by up to 0.67. DD-r²SCAN's missed by 0.13, HISS's by 0.18 and r²SCAN's by 0.28. Differences within a host missed by 0.14 eV, which is 90% of their mean size, though those over 0.2 eV had the right sign in 93% of pairs. The only three in oxides (Ga₂O₃ and ZnO) were all about 0.4 eV too shallow (34 to 71% of their depth). HSE06's gaps of GaN and AlN are 8% too narrow, and the other hybrids' 5 to 16% too wide. Oxides' gaps may be further off.", "relaxation_energies": "Missed. 20 were too large by 0.17 eV on average (53% of the measured mean), as an offset and not a factor, and the other hybrids' were larger still. In GaN about 0.07 eV of that comes from how the measured ones are defined. Changes within a host were good to 28%, and those over 0.1 eV had the right sign in 96% of pairs. Ten phonon energies were 37% too low, largely as they leave out the ions beyond the cell.", "light": "Missed. All 16 energies were too low, by 0.45 eV on average (17%; DD-r²SCAN's missed by 12% and HISS's by 11%) and by up to 1.3 in ZnO, though changes over 0.2 eV within a host all had the right sign. Ten widths in GaN were within 11% on average, but their order was unreliable.", "cross_sections": "Missed badly. 30 of 44 got a value. The 16 that release under three times their relaxation energy were off by a median factor of 10, and by up to 10⁵. The other 14 were off by a median factor of about 6,000, and by up to 10¹⁰ or more, nearly all too low, as were all 7 at attractive centres.", "barriers": "Missed. The cross-sections' own had a value for only 11, which missed by 0.02 eV on average, or as much as their size. Of the 16 classical barriers on the curves, 8 were under 0.1 eV, and the rest were 0.12 to 2.3 eV. So a high barrier or a small cross-section here doesn't show that the real capture is slow."}, "known_error": "A random sample, of 69 levels of 25 defects, was repeated in HSE06 in a cell about twice as large, at one k-point. In gaps over 2 eV the levels moved by 0.3% of the gap on average, the relaxation energies by 1.5% of their mean and the barriers by 5% of theirs. In narrower gaps those were 1.3%, 7% and 27%, the last mostly in a few cases. Cross-sections typically moved under twofold, but at worst by over 10⁵ (in Ge). By the later, fuller set of those repeats, about one in nine distances between the minima, and one in seven Huang–Rhys factors, moved by 10% or more. Searching 26 crossings in all coordinates changed their barriers by about 20% of their mean, and lowered 5 by over 0.1 eV. In a small cell, VASP's HSE06 repeated 172 sums of the two relaxation energies to 0.3% of their mean in the wider gaps, and to 0.5% in the narrower. In one more it ended in another electronic state, and was 55% higher. A barrier that rests on an extended curve is rough. Searching 61 defects again, with three times the random moves, found a lower state at 7 of their 183 stable charges (4%).", "definitions": "Q is the mass-weighted distance along the straight line from the higher charge's minimum (x = 0) to the lower's (x = 1). A charge's relaxation energy is its energy at the other's structure above its own minimum. Its phonon energy is from the cell's curvature along Q about that minimum, and its Huang–Rhys factor counts the phonons in its relaxation. A barrier on the curves is the least classical energy at which the two states meet, with the carrier at its band's edge. Tunnelling or a crossing off the line can make a real activation energy far lower, and a repulsive centre's field adds to it. Marcus's is (released − λ)²/4λ, for the mean relaxation energy λ, where the two are within twofold. A capture is inverted if it releases more than the final charge's relaxation energy. Light's energies are vertical ones, between the level and that band's edge. They're given where they lie in the gap and both charges keep the carrier on the defect, and don't show that it glows. A width is at half height, for a Gaussian. It takes one vibration along the line for all those in the cell, and so is narrower than they would give wherever soft and stiff ones both take part. A cross-section is for direct capture by many phonons alone, into one final structure, and is the coefficient over √(3kT/m), with the density-of-states mass. It leaves out capture through excited or hydrogen-like states, other vibrations, Auger capture and light, so a real one can be far larger. The carrier is taken to be in its band, though many oxides trap holes by themselves. A host's atom between the sites, with an empty site beside it, has sometimes just swung aside by about 1 Å, with its bonds whole. A small v is a vacancy.", "notes_with_values_in_HSE06_unless_they_name_another_method": ["Some of these results are doubtful; see the notes after them."], "band_gap_eV": {"HSE06": 2.54, "DD-r²SCAN": 3.35, "HISS": 3.46, "r²SCAN": 1.26}, "level_above_valence_band_eV": {"HSE06": 1.68, "DD-r²SCAN": 2.19, "HISS": 2.39, "r²SCAN": 0.65}, "distance_between_the_minima_u½Å": {"HSE06": 6.49, "DD-r²SCAN": 7.19, "HISS": 7.22, "r²SCAN": 5.35}, "longest_move_of_an_atom_Å": {"HSE06": 0.39, "DD-r²SCAN": 0.43, "HISS": 0.45, "r²SCAN": 0.36}, "part_of_each_relaxation_energy_from_ions_beyond_the_cell_eV": 0.21, "states": [{"charge": 1, "net_spin_μB": 0, "structure_in_HSE06": "One Ag lies on a 4-fold site of Zn, with 3 O at 2.24 to 2.25 Å. A 4-fold site of O is empty, 1.68 Å from the Ag.", "relaxation_energy_eV": {"HSE06": 0.99, "DD-r²SCAN": 1.08, "HISS": 1.2, "r²SCAN": 0.69}, "phonon_energy_meV": {"HSE06": 12, "DD-r²SCAN": 11, "HISS": 12, "r²SCAN": 11}, "Huang_Rhys_factor": {"HSE06": 70.0, "DD-r²SCAN": 83.0, "HISS": 89.0, "r²SCAN": 45.0}}, {"charge": 0, "net_spin_μB": 1, "structure_in_HSE06": "One Ag lies 0.64 Å from a 4-fold site of Zn, with 3 O at 2.33 to 2.34 Å and 3 Zn at 2.77 to 2.79 Å. A 4-fold site of O is empty, 1.33 Å from the Ag.", "relaxation_is_a_rough_one_from_an_extended_curve_in": "HSE06, DD-r²SCAN and HISS", "relaxation_energy_eV": {"HSE06": 1.12, "DD-r²SCAN": 1.21, "HISS": 1.28, "r²SCAN": 0.86}, "phonon_energy_meV": {"HSE06": 17, "DD-r²SCAN": 17, "HISS": 17, "r²SCAN": 17}, "Huang_Rhys_factor": {"HSE06": 55.0, "DD-r²SCAN": 63.0, "HISS": 66.0, "r²SCAN": 40.0}}], "electron_capture": {"reaction": "Ag_Zn–v_O(+1) + e⁻ → Ag_Zn–v_O(0)", "centre": "attractive", "energy_released_eV": {"HSE06": 0.86, "DD-r²SCAN": 1.16, "HISS": 1.08, "r²SCAN": 0.61}, "barrier_rests_on_an_extended_curve_in": "HSE06, DD-r²SCAN and HISS", "barrier_on_the_curves_eV": {"HSE06": 0.01, "DD-r²SCAN": 0.0, "HISS": 0.01, "r²SCAN": 0.02}, "Marcus's_barrier_eV": {"HSE06": 0.01, "DD-r²SCAN": 0.0, "HISS": 0.01, "r²SCAN": 0.01}, "absorbed_light_that_frees_the_carrier_eV": {"HSE06": 1.85, "DD-r²SCAN": 2.24, "HISS": 2.27}, "doubts_on_the_cross_section": "A value over 1.7e-13 cm² passes what s-wave scattering allows at 300 K, so it only shows that the capture is very fast.", "direct_multiphonon_cross_section_at_300_K_cm²": {"HSE06": 1.8e-12, "DD-r²SCAN": 4.2e-12, "HISS": 2.8e-12, "r²SCAN": 1.1e-12}, "its_range_among_the_hybrids_in_decades": 0.4, "in_HSE06": {"coupling_eV_per_u½Å": 0.097, "coupling_taken_at": "Ag_Zn–v_O(0)", "Sommerfeld_factor_at_300_K": 8.9, "coefficient_at_300_K_cm³_per_s": 4.3e-05, "cross_section_cm²": {"150 K": 3.6e-12, "450 K": 1.2e-12}, "its_activation_energy_near_300_K_eV": -0.03}}, "hole_capture": {"reaction": "Ag_Zn–v_O(0) + h⁺ → Ag_Zn–v_O(+1)", "centre": "neutral", "energy_released_eV": {"HSE06": 1.68, "DD-r²SCAN": 2.19, "HISS": 2.39, "r²SCAN": 0.65}, "barrier_on_the_curves_eV": {"r²SCAN": 0.0}, "Marcus's_barrier_eV": {"HSE06": 0.09, "DD-r²SCAN": 0.24, "HISS": 0.27, "r²SCAN": 0.01}, "emitted_light_eV": {"HSE06": 0.69, "DD-r²SCAN": 1.11, "HISS": 1.19}, "its_width_at_0_K_eV": {"HSE06": 0.36, "DD-r²SCAN": 0.36, "HISS": 0.38}, "doubts_on_the_cross_section": "The coupling along the line is very weak, as it is where symmetry forbids it, so other vibrations, or a band just past the edge, may carry the capture.", "direct_multiphonon_cross_section_at_300_K_cm²": {"HSE06": 1e-19, "DD-r²SCAN": 2.3e-22, "HISS": 2.1e-22}, "its_range_among_the_hybrids_in_decades": 2.7, "in_HSE06": {"coupling_eV_per_u½Å": 0.002, "coupling_taken_at": "Ag_Zn–v_O(0)", "Sommerfeld_factor_at_300_K": 1.0, "coefficient_at_300_K_cm³_per_s": 9.2e-13, "cross_section_cm²": {"150 K": 2.4e-20, "450 K": 2.9e-19}, "its_activation_energy_near_300_K_eV": 0.06}}, "agreement_between_methods": {"the_level_lies": {"in the gap's upper half": "HSE06, DD-r²SCAN, HISS and r²SCAN"}, "the_lower_barrier_on_the_curves_is": {"the electron's": "HSE06, DD-r²SCAN and HISS", "neither, within 0.05 eV or both too high": "r²SCAN"}, "the_electron's_capture_is": {"not inverted": "HSE06, DD-r²SCAN, HISS and r²SCAN"}, "the_hole's_capture_is": {"inverted": "HSE06, DD-r²SCAN and HISS", "not inverted": "r²SCAN"}, "range_of_λ_among_the_hybrids_as_percent_of_its_mean": 16}, "atoms_in_HSE06": {"orbital_that_takes_the_carrier": "By Löwdin's projections at x = 0.5 and one k-point, which can make like atoms differ, it has 26% on Ag1 (mostly s), 11% on Zn1 (mostly s), 11% on Zn2 (mostly s) and 9% on Zn3 (mostly s), and 6% on the half of the atoms that is furthest from the defect.", "bonds_and_near_distances_that_change_most_Å_from_+1_to_0": ["Zn3–Ag1 3.397 → 2.789", "Zn3–Zn1 3.935 → 3.345", "Zn2–Zn3 3.932 → 3.346", "O3–Ag1 2.245 → 2.335", "O1–Ag1 2.245 → 2.331", "O2–Ag1 2.245 → 2.330", "Zn1–O6 1.884 → 1.939", "Zn2–O5 1.884 → 1.939", "O4–Zn1 1.894 → 1.948"], "shortest_distances_between_a_vacancy's_neighbours_Å": ["Zn–Ag 3.31 → 2.77 (3.24 in the perfect crystal)", "Zn–Ag 3.32 → 2.77 (3.24 in the perfect crystal)", "Zn–Ag 3.40 → 2.79 (3.21 in the perfect crystal)", "Zn–Zn 3.90 → 3.34 (3.24 in the perfect crystal)", "Zn–Zn 3.93 → 3.35 (3.21 in the perfect crystal)", "Zn–Zn 3.93 → 3.34 (3.21 in the perfect crystal)"], "columns": "atom | place at x = 0, in Å from the defect's middle | move to x = 1, in Å | moments at x = 0 and 1, in μB | Bader charges likewise", "nearest_atoms": ["Ag1 | -0.69 0.40 0.28 | 0.28 -0.17 -0.12 | 0.00 0.20 | 0.56 0.30", "O1 | -2.64 -0.51 -0.35 | 0.05 0.05 0.04 | 0.00 0.02 | -1.27 -1.28", "O2 | -0.89 2.54 -0.36 | -0.01 -0.08 0.04 | 0.00 0.02 | -1.27 -1.28", "O3 | -0.90 0.52 2.51 | -0.01 0.00 -0.09 | 0.00 0.02 | -1.27 -1.27", "Zn1 | 2.60 0.75 0.48 | -0.27 -0.17 -0.10 | 0.00 0.13 | 1.25 1.15", "Zn2 | 0.65 -2.63 0.48 | 0.00 0.33 -0.10 | 0.00 0.13 | 1.25 1.15", "Zn3 | 0.65 -0.38 -2.74 | -0.01 0.01 0.40 | 0.00 0.12 | 1.26 1.16", "O4 | 2.31 0.54 2.34 | 0.00 0.00 -0.02 | 0.00 0.03 | -1.29 -1.30", "O5 | -0.96 -3.22 -0.30 | 0.02 0.02 0.02 | 0.00 0.03 | -1.29 -1.30", "O6 | 2.30 2.44 -0.30 | 0.00 -0.03 0.01 | 0.00 0.03 | -1.29 -1.30"]}, "curves_in_HSE06": {"columns": "x | Q in u½Å | the cell's energy in eV above its own minimum, of Ag_Zn–v_O(+1) | of Ag_Zn–v_O(0). Brackets mark a point that the curve leaves out, as one charge's electrons are changing their state there or before it, and a dash one that wasn't obtained.", "points": ["-1.81 | -11.78 | 2.709 | –", "-1.42 | -9.19 | 1.461 | –", "-0.95 | -6.19 | 0.615 | (1.851)", "-0.45 | -2.91 | 0.133 | (1.304)", "0.00 | 0.00 | 0.000 | (0.862)", "0.25 | 1.62 | 0.043 | 0.567", "0.50 | 3.25 | 0.177 | 0.289", "0.75 | 4.87 | 0.415 | 0.082", "1.00 | 6.49 | 0.779 | 0.000", "1.34 | 8.68 | 1.537 | 0.206", "1.56 | 10.10 | 2.278 | 0.648", "1.77 | 11.52 | (3.318) | 1.460", "1.97 | 12.80 | (4.646) | 2.675"]}, "host_crystal": {"primitive_cell_Å": ["3.2354 0.0000 0.0000", "-1.6177 2.8020 0.0000", "0.0000 0.0000 5.2115"], "supercell_matrix": [[2, 4, -1], [1, -3, -1], [-4, -3, -1]], "nearest_image_Å": 12.4, "means_over_directions_in_r²SCAN": {"optical_permittivity": 4.36, "static_permittivity": 9.08, "mean_longitudinal_optical_phonon_meV": 70}, "masses_of_one_band_and_valley_in_HSE06": {"electron": {"density_of_states": 0.25, "harmonic_mean": 0.25}, "hole": {"density_of_states": 1.7, "harmonic_mean": 0.7}}}, "notes_on_the_results": {"notes_with_values_in_HSE06_unless_they_name_another_method": ["Ag_Zn–v_O(0) is never the lowest charge (a negative U), by at least 0.02 eV: +1 and -1 are equal at 1.66 eV from the valence band's edge."]}, "run_times": ["HSE06 relaxation and search for lower electronic states in our DFT code, 3 runs (139 atoms): 18 to 24 s each on one H100.", "HSE06 in our DFT code: both charges' relaxations, the points of both curves, and the searches for lower electronic states (139 atoms): 141 s on one H100.", "HSE06 relaxation of the perfect supercell, and band edges in the primitive cell, in our DFT code (140 atoms): 13 s on one H200.", "HSE06 electron–phonon couplings with the band edges in our DFT code (139 atoms): 105 s on one H100.", "DD-r²SCAN in our DFT code: both charges' relaxations, the points of both curves, and the searches for lower electronic states (139 atoms): 176 s on one H100.", "DD-r²SCAN relaxation of the perfect supercell, and band edges in the primitive cell, in our DFT code (140 atoms): 17 s on one H200.", "HISS in our DFT code: both charges' relaxations, the points of both curves, and the searches for lower electronic states (139 atoms): 183 s on one H100.", "HISS relaxation of the perfect supercell, and band edges in the primitive cell, in our DFT code (140 atoms): 26 s on one H200.", "r²SCAN in our DFT code: both charges' relaxations, the points of both curves, and the searches for lower electronic states (139 atoms): 649 s on 32 vCPUs (AMD EPYC 9755).", "r²SCAN relaxation of the perfect supercell, and band edges in the primitive cell, in our DFT code (140 atoms): 12 s on 32 vCPUs (AMD EPYC)."]}